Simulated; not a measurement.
{"material": "amorphous In₀.₆Si₀.₄O₁.₇ on GaN", "family": "amorphous insulators on GaN and silicon carbide", "design": {"channel": "GaN", "host": "In", "guest": "Si", "share": 0.4, "nitrogen": 0}, "what": "one cell of amorphous In₀.₆Si₀.₄O₁.₇", "formula": "In26O73Si17", "method": "Quenched from the melt with the learned potential PET-MAD, which also gave the vibrations, and relaxed with its cell in r²SCAN (our DFT code). The gap with vibrations is from one snapshot, so its difference from the gap at rest is noisy. A gap is at Γ. It passes over one filled level for every 20 anions, and up to as many empty ones that are spread over fewer than ten atoms. The optical permittivity is from r²SCAN in VASP.", "check_against_measurements": {"summary": "Barriers for holes were compared with 18 photoemission values from three groups, mostly of simple oxides on GaN. A change of insulator within one group's values was 0.63 eV off, against 1.03 eV for predicting no change, but among the metal oxides alone it was hardly better than predicting no change. Barriers for electrons failed the same check (1.6 eV off, no better than no change), and oxynitrides, the interface's own dipole and the other properties are unchecked.", "properties": {"barrier for holes": {"bar": "missed, with an error in a change of 0.63 eV, where 0.5 was allowed and predicting no change gives 1.03", "least_change_taken_as_resolved": "0.65 eV"}}, "failed": {"barrier for electrons": "an error in a change of 1.63 eV, against a bar of 0.50 and 1.60 for predicting no change"}}, "known_limit": "Against 12 measured cases on GaN and SiC, ten of this method's conduction edges were within about 0.8 eV, as often high as low. MgO's was about 3 eV too low, and that of an oxide of Al and Ti 1.5 eV too high. So a change in the barrier for electrons between insulators was no better than predicting none.", "caveats": ["By our own rule, a cell is partly crystallised if its cations' strongest Bragg peak is over half a perfect crystal's. Glassy ones have 0.15 to 0.4 of it, and some lie between.", "The hybrid's gaps of these glasses can miss those of real films by about 2 eV either way. Silica's is 9.9 eV against a measured 8.9 (Afanas'ev and Stesmans, 2000), and MgO's barriers on GaN are 2.3 eV for holes and 0.1 for electrons, against a measured 1.2 and 2.8 (Supardan and colleagues, 2019)."], "quench_ps": 13.8, "partly_crystallised": false, "density_g_cm3": 4.858, "optical_permittivity_zz": 3.23, "gap_ev": {"r2scan": 2.409, "hse06": 3.473, "dielectric_dependent_pbe0": 4.797, "dielectric_dependent_pbe0_with_vibrations": 4.731}, "cations": {"In": {"anions_around": 5.346, "median_bond_angstrom": 2.147}, "Si": {"anions_around": 4.0, "median_bond_angstrom": 1.634}}, "largest_force_left_ev_angstrom": 0.047, "structure_from_learned_potential": {"lattice_angstrom": [[11.684, 0.0, 0.0], [0.0, 11.684, 0.0], [0.0, 0.0, 11.684]], "sites_fractional": [["O", 0.8228, 0.9834, 0.2091], ["O", 0.3324, 0.3248, 0.8829], ["O", 0.168, 0.9146, 0.904], ["O", 0.5182, 0.0951, 0.9126], ["In", 0.3975, 0.7303, 0.8509], ["In", 0.1633, 0.9869, 0.4569], ["In", 0.0502, 0.9144, 0.2066], ["In", 0.4991, 0.3501, 0.8086], ["O", 0.6992, 0.7963, 0.2407], ["O", 0.1608, 0.8538, 0.3403], ["O", 0.6182, 0.1734, 0.1024], ["In", 0.9455, 0.4582, 0.9087], ["O", 0.0529, 0.0616, 0.3292], ["O", 0.8636, 0.4381, 0.4708], ["In", 0.7992, 0.9533, 0.0261], ["Si", 0.2392, 0.2194, 0.8788], ["In", 0.7274, 0.538, 0.5442], ["O", 0.0642, 0.1912, 0.0994], ["O", 0.9767, 0.9284, 0.0244], ["In", 0.7152, 0.2733, 0.9865], ["O", 0.3042, 0.1056, 0.4274], ["In", 0.131, 0.9927, 0.74], ["O", 0.0719, 0.5379, 0.8104], ["In", 0.8867, 0.0873, 0.6113], ["O", 0.7733, 0.9288, 0.6333], ["O", 0.4027, 0.916, 0.8494], ["In", 0.117, 0.5965, 0.1302], ["O", 0.2587, 0.1278, 0.7783], ["O", 0.5073, 0.8755, 0.5186], ["O", 0.661, 0.2985, 0.3017], ["O", 0.2575, 0.1422, 0.995], ["O", 0.5521, 0.6011, 0.0788], ["O", 0.6983, 0.6067, 0.3803], ["In", 0.967, 0.1864, 0.9173], ["O", 0.4265, 0.3212, 0.6531], ["O", 0.1256, 0.719, 0.6712], ["O", 0.1943, 0.0016, 0.1409], ["O", 0.7542, 0.1085, 0.4507], ["O", 0.8724, 0.3367, 0.0355], ["In", 0.3142, 0.9382, 0.0146], ["Si", 0.9998, 0.1879, 0.3613], ["Si", 0.5057, 0.0023, 0.8058], ["O", 0.8879, 0.2261, 0.2828], ["Si", 0.5593, 0.5483, 0.952], ["O", 0.5736, 0.0395, 0.317], ["O", 0.9941, 0.5177, 0.2348], ["O", 0.6169, 0.3872, 0.4919], ["O", 0.499, 0.7044, 0.2727], ["Si", 0.7607, 0.3257, 0.7336], ["O", 0.2726, 0.2055, 0.215], ["Si", 0.5463, 0.0674, 0.0474], ["In", 0.5873, 0.7804, 0.1137], ["Si", 0.1923, 0.1422, 0.121], ["O", 0.4283, 0.0413, 0.1157], ["O", 0.305, 0.7335, 0.4607], ["O", 0.2447, 0.9749, 0.611], ["O", 0.5921, 0.4135, 0.956], ["O", 0.0776, 0.4534, 0.0284], ["Si", 0.8108, 0.8579, 0.2812], ["In", 0.9478, 0.5714, 0.395], ["O", 0.6322, 0.7479, 0.6479], ["Si", 0.1071, 0.6716, 0.7977], ["O", 0.785, 0.2357, 0.6322], ["In", 0.9105, 0.817, 0.5442], ["O", 0.0133, 0.953, 0.5705], ["O", 0.8124, 0.117, 0.9661], ["O", 0.4091, 0.7803, 0.0383], ["O", 0.795, 0.7726, 0.7936], ["Si", 0.7645, 0.6925, 0.9058], ["O", 0.5167, 0.64, 0.4936], ["O", 0.2351, 0.6584, 0.254], ["O", 0.9336, 0.795, 0.2658], ["In", 0.388, 0.6227, 0.1619], ["In", 0.3451, 0.1268, 0.6134], ["O", 0.0883, 0.2942, 0.3294], ["O", 0.9713, 0.1936, 0.4949], ["In", 0.2562, 0.6261, 0.5878], ["O", 0.7484, 0.7823, 0.01], ["O", 0.8468, 0.593, 0.9402], ["O", 0.9787, 0.0746, 0.7718], ["O", 0.4402, 0.5494, 0.8772], ["In", 0.2373, 0.4824, 0.9004], ["In", 0.9929, 0.3498, 0.1684], ["Si", 0.5628, 0.6161, 0.3613], ["In", 0.7784, 0.2888, 0.457], ["In", 0.2572, 0.2954, 0.3888], ["In", 0.7222, 0.1305, 0.263], ["O", 0.102, 0.6504, 0.438], ["O", 0.6196, 0.9517, 0.0544], ["O", 0.4927, 0.0688, 0.6877], ["Si", 0.067, 0.8394, 0.9675], ["In", 0.6437, 0.9699, 0.4696], ["O", 0.4417, 0.2826, 0.3621], ["O", 0.1146, 0.2776, 0.8748], ["Si", 0.5073, 0.7513, 0.5775], ["O", 0.6364, 0.6394, 0.8789], ["O", 0.8753, 0.3242, 0.8144], ["O", 0.7958, 0.8824, 0.4175], ["O", 0.6583, 0.2654, 0.812], ["O", 0.2336, 0.2693, 0.5751], ["In", 0.4185, 0.1138, 0.2871], ["Si", 0.7027, 0.8445, 0.7196], ["O", 0.8733, 0.6536, 0.5397], ["O", 0.6204, 0.9207, 0.801], ["O", 0.2705, 0.4821, 0.7024], ["Si", 0.5561, 0.365, 0.3684], ["O", 0.0187, 0.7561, 0.8682], ["O", 0.1165, 0.772, 0.0788], ["Si", 0.2012, 0.7229, 0.3722], ["Si", 0.3084, 0.3843, 0.6097], ["O", 0.2305, 0.6702, 0.8675], ["O", 0.5131, 0.4897, 0.3166], ["O", 0.3008, 0.4547, 0.4882], ["O", 0.2781, 0.5301, 0.0692], ["O", 0.7204, 0.4532, 0.7003], ["O", 0.4081, 0.7194, 0.6719]]}, "structure_after_r2scan": {"lattice_angstrom": [[11.746, -0.016, -0.072], [-0.016, 11.261, 0.131], [-0.072, 0.131, 11.967]], "sites_fractional": [["O", 0.8178, 0.9853, 0.2112], ["O", 0.3315, 0.3138, 0.8731], ["O", 0.1707, 0.9074, 0.9204], ["O", 0.5332, 0.0966, 0.921], ["In", 0.3908, 0.7281, 0.8569], ["In", 0.166, 0.9835, 0.4579], ["In", 0.0503, 0.9192, 0.2164], ["In", 0.4975, 0.2918, 0.7988], ["O", 0.7522, 0.7666, 0.1896], ["O", 0.1665, 0.8521, 0.338], ["O", 0.6287, 0.178, 0.1022], ["In", 0.9509, 0.4602, 0.8986], ["O", 0.0535, 0.0633, 0.3324], ["O", 0.8658, 0.4401, 0.4621], ["In", 0.7988, 0.9415, 0.0335], ["Si", 0.2332, 0.2098, 0.8757], ["In", 0.7415, 0.5455, 0.5427], ["O", 0.066, 0.1926, 0.0986], ["O", 0.978, 0.928, 0.0417], ["In", 0.7214, 0.2724, 0.9766], ["O", 0.3021, 0.1104, 0.427], ["In", 0.1353, 0.9584, 0.7415], ["O", 0.0454, 0.5523, 0.782], ["In", 0.9048, 0.0879, 0.6196], ["O", 0.7722, 0.9322, 0.6197], ["O", 0.4085, 0.9177, 0.8573], ["In", 0.137, 0.5895, 0.1426], ["O", 0.247, 0.1147, 0.7801], ["O", 0.4931, 0.9044, 0.5413], ["O", 0.6611, 0.3108, 0.2999], ["O", 0.2545, 0.1378, 0.9951], ["O", 0.5568, 0.5801, 0.0742], ["O", 0.6953, 0.6224, 0.3911], ["In", 0.9697, 0.1742, 0.9146], ["O", 0.4184, 0.3239, 0.6476], ["O", 0.134, 0.7615, 0.7054], ["O", 0.199, 0.0007, 0.1485], ["O", 0.7509, 0.1084, 0.4371], ["O", 0.8782, 0.3371, 0.027], ["In", 0.3179, 0.9345, 0.0255], ["Si", 0.9991, 0.1932, 0.3601], ["Si", 0.51, 0.0065, 0.8142], ["O", 0.8902, 0.2307, 0.2771], ["Si", 0.5475, 0.5311, 0.9473], ["O", 0.5658, 0.043, 0.3107], ["O", 0.0037, 0.5206, 0.2356], ["O", 0.6194, 0.3911, 0.4894], ["O", 0.5169, 0.7207, 0.2638], ["Si", 0.7724, 0.3218, 0.7279], ["O", 0.2725, 0.2146, 0.2099], ["Si", 0.5521, 0.0687, 0.0561], ["In", 0.5989, 0.7636, 0.1045], ["Si", 0.1945, 0.1448, 0.1199], ["O", 0.4305, 0.0492, 0.1147], ["O", 0.3024, 0.7561, 0.4771], ["O", 0.2445, 0.9718, 0.6104], ["O", 0.5755, 0.3906, 0.9431], ["O", 0.085, 0.4691, 0.0176], ["Si", 0.8042, 0.8537, 0.2775], ["In", 0.9662, 0.5687, 0.3977], ["O", 0.6249, 0.7509, 0.6357], ["Si", 0.0985, 0.677, 0.8121], ["O", 0.7901, 0.2285, 0.6287], ["In", 0.8919, 0.8328, 0.5051], ["O", 0.012, 0.9506, 0.5584], ["O", 0.8137, 0.1074, 0.9606], ["O", 0.4102, 0.771, 0.0412], ["O", 0.7865, 0.7586, 0.7751], ["Si", 0.7485, 0.6805, 0.8862], ["O", 0.5013, 0.6652, 0.4839], ["O", 0.2567, 0.6518, 0.2695], ["O", 0.9351, 0.8149, 0.3151], ["In", 0.4055, 0.6061, 0.1749], ["In", 0.3334, 0.1311, 0.6178], ["O", 0.0893, 0.3005, 0.3279], ["O", 0.9648, 0.1975, 0.4888], ["In", 0.2421, 0.6501, 0.604], ["O", 0.7284, 0.7841, 0.9752], ["O", 0.8252, 0.5754, 0.9296], ["O", 0.9893, 0.057, 0.7744], ["O", 0.4208, 0.5473, 0.8922], ["In", 0.2501, 0.4724, 0.9261], ["In", 0.9895, 0.3504, 0.1634], ["Si", 0.5629, 0.6335, 0.3672], ["In", 0.7783, 0.2882, 0.4567], ["In", 0.2572, 0.3018, 0.389], ["In", 0.7192, 0.1376, 0.26], ["O", 0.1202, 0.6432, 0.4479], ["O", 0.6214, 0.9477, 0.071], ["O", 0.481, 0.1055, 0.7183], ["Si", 0.0687, 0.8368, 0.9869], ["In", 0.6282, 0.9827, 0.4664], ["O", 0.4434, 0.2883, 0.3578], ["O", 0.113, 0.2775, 0.8778], ["Si", 0.4943, 0.7651, 0.5798], ["O", 0.6181, 0.6262, 0.8677], ["O", 0.8853, 0.3147, 0.8088], ["O", 0.7451, 0.8653, 0.3986], ["O", 0.6718, 0.2592, 0.8042], ["O", 0.2227, 0.274, 0.5748], ["In", 0.4114, 0.1185, 0.2849], ["Si", 0.701, 0.8456, 0.7055], ["O", 0.8884, 0.6589, 0.5313], ["O", 0.6208, 0.9271, 0.7841], ["O", 0.2618, 0.4919, 0.6907], ["Si", 0.5573, 0.3715, 0.3685], ["O", 0.0133, 0.7521, 0.8935], ["O", 0.116, 0.7688, 0.0991], ["Si", 0.2154, 0.7223, 0.3786], ["Si", 0.3021, 0.3925, 0.6026], ["O", 0.2208, 0.6564, 0.8812], ["O", 0.5117, 0.5043, 0.3198], ["O", 0.3045, 0.4565, 0.4789], ["O", 0.2898, 0.5051, 0.0962], ["O", 0.7411, 0.4554, 0.6924], ["O", 0.4044, 0.7251, 0.6787]]}, "run_times": ["r²SCAN and HSE06 on the channel's crystal in our DFT code (4 atoms): 11 s on 16 vCPUs (Intel Xeon).", "melt, quench and vibrations of the glass with PET-MAD, 6 runs (116 atoms): 1,939 to 2,180 s each on 4 vCPUs (AMD EPYC).", "r²SCAN relaxation of the glass in our DFT code, 6 runs (116 atoms): 152 to 757 s each on 16 vCPUs (AMD EPYC, Intel Xeon).", "levels of the glass in our DFT code, once with HSE06 and twice with dielectric-dependent PBE0, 6 runs (116 atoms): 244 to 493 s each on 16 vCPUs (AMD EPYC, Intel Xeon).", "melt and quench of the insulator on the channel with PET-MAD, 10 runs (304 atoms): 893 to 2,188 s each on 16 vCPUs (AMD EPYC, Intel Xeon).", "r²SCAN relaxation of the stack in our DFT code, 10 runs (394 atoms): 337 to 1,380 s each on 16 vCPUs (AMD EPYC, Intel Xeon)."]}